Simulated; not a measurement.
{"material": "amorphous MgO on InGaAs₂", "family": "amorphous insulators on silicon, germanium and other cubic channels", "design": {"channel": "InGaAs2", "host": "Mg", "guest": null, "share": 0.5, "nitrogen": 0}, "what": "one periodic stack of amorphous MgO and InGaAs₂(001), with two interfaces", "formula": "Ga24In24Mg91As40O103", "method": "A stack is periodic, with two abrupt interfaces on InGaAs₂(001), and has no native oxide, interlayer, hydrogen or fixed charge. Both of the channel's faces end in Ga and In. The insulator has just enough extra anions to take the electrons of the faces' cut bonds. The channel is an unstrained, ordered cell of eight atoms, and not a random alloy. The insulator was melted and quenched between the faces by the learned potential PET-MAD, with every mass set to 25 u, under restraints that keep the channel whole, its back bonds free of anions, the anions apart and the film unpolarised. Then r²SCAN relaxed it for up to about eight steps at one k-point, with the channel's inner planes held, and lined up the two sides by the potentials at their atoms. The insulator's edges are medians over 6 cells of the glass alone, which PET-MAD quenched and r²SCAN relaxed. They are from PBE0 with 1/ε∞ of exact exchange, in one snapshot of PET-MAD's zero-point and 300 K vibrations. The channel's edges are HSE06's at r²SCAN's lattice, with the valence edge raised as spin–orbit coupling raises r²SCAN's. The code is our DFT code, but for the channel's lattice and spin–orbit shift and the glass's ε∞, which are VASP's.", "check_against_measurements": {"summary": "This method failed its check, against internal photoemission from one group on 12 channels and photoemission from seven groups on silicon. Between channels, a change in the insulator's conduction edge over the channel's valence edge was 0.68 eV off (root mean square), where 0.5 was allowed and predicting no change gives 0.70. A change of insulator was 0.69 eV off for electrons, against 0.64, and 0.87 for holes, against 0.92. Without silica, both were about twice as far off as predicting no change. Against internal photoemission, the conduction edges of insulators other than silica lay 0.5 eV too low on silicon, on average, and 0.5 eV too high on germanium. Barriers for holes were 0.7 eV too high on average, and Al₂O₃'s and HfO₂'s on silicon 0.9 to 2.3 eV too high. Nine of the alloy channels weren't compared, SiGe among them. The channel's gap, which the barrier for electrons subtracts, is unchecked, as are the density, the permittivity and the bonds.", "properties": {}}, "caveats": ["The potential feels no long-range field, and it sets where the ions near the interface end up, and so the interface's dipole. Melting eight pairs again in r²SCAN moved their mean barriers by up to 0.7 eV, and the standard errors leave that out.", "A stack has a gap if r²SCAN gives it over 0.3 eV at its one k-point. The others are averaged in, and the mean is unsound if they are the majority.", "By our own rule, a cell is partly crystallised if its cations' strongest Bragg peak is over half a perfect crystal's. Glassy ones have 0.15 to 0.4 of it, and some lie between.", "The hybrid's gaps of these glasses can miss those of real films by about 2 eV either way. Silica's is 9.9 eV against a measured 8.9 (Afanas'ev and Stesmans, 2000)."], "this_stack": {"electron_barrier_ev": 2.308, "hole_barrier_ev": 2.832, "r2scan_gap_at_one_k_point_ev": 1.398}, "mean_of_all_stacks": {"electron_barrier_ev": 2.218, "hole_barrier_ev": 2.922, "percent_with_a_gap": 100.0}, "partly_crystallised": false, "strongest_bragg_peak_of_the_cations": 0.261, "mean_atom_of_the_channel_faces": {"bonds_to_insulator_anions": 2.0, "bonds_to_insulator_cations": 0.625, "bonds_along_the_face": 0.0, "share_with_under_four_bonds": 0.062}, "largest_force_left_ev_angstrom": 0.027, "quench_ps": 14.1, "structure_from_learned_potential": {"lattice_angstrom": [[11.782, 0.0, 0.0], [0.0, 11.782, 0.0], [0.0, 0.0, 33.953]], "sites_fractional": [["Ga", 0.0073, 0.9838, 0.426], ["In", 0.2668, 0.2736, 0.443], ["Ga", 0.9943, 0.5222, 0.4346], ["In", 0.2406, 0.7114, 0.4349], ["Ga", 0.5421, 0.996, 0.4339], ["In", 0.7234, 0.2203, 0.4519], ["Ga", 0.4848, 0.4794, 0.4286], ["In", 0.7737, 0.7956, 0.4266], ["As", 0.1102, 0.3748, 0.3962], ["As", 0.3928, 0.1264, 0.3998], ["As", 0.1327, 0.8621, 0.3895], ["As", 0.3836, 0.6165, 0.3865], ["As", 0.6209, 0.3543, 0.3947], ["As", 0.8828, 0.1296, 0.3941], ["As", 0.619, 0.8785, 0.3816], ["As", 0.8806, 0.6327, 0.3887], ["Ga", 0.9978, 0.2492, 0.3491], ["In", 0.2606, 0.0074, 0.3493], ["Ga", 0.0027, 0.7504, 0.3457], ["In", 0.2408, 0.4914, 0.3467], ["Ga", 0.5002, 0.246, 0.3491], ["In", 0.7608, 0.0122, 0.3451], ["Ga", 0.4969, 0.7466, 0.3446], ["In", 0.7446, 0.4926, 0.3489], ["As", 0.1151, 0.125, 0.3036], ["As", 0.385, 0.375, 0.3036], ["As", 0.1151, 0.625, 0.3036], ["As", 0.385, 0.875, 0.3036], ["As", 0.6151, 0.125, 0.3036], ["As", 0.885, 0.375, 0.3036], ["As", 0.6151, 0.625, 0.3036], ["As", 0.885, 0.875, 0.3036], ["Ga", 0.0, 0.0, 0.2602], ["In", 0.25, 0.25, 0.2602], ["Ga", 0.0, 0.5, 0.2602], ["In", 0.25, 0.75, 0.2602], ["Ga", 0.5, 0.0, 0.2602], ["In", 0.75, 0.25, 0.2602], ["Ga", 0.5, 0.5, 0.2602], ["In", 0.75, 0.75, 0.2602], ["As", 0.1151, 0.375, 0.2169], ["As", 0.385, 0.125, 0.2169], ["As", 0.1151, 0.875, 0.2169], ["As", 0.385, 0.625, 0.2169], ["As", 0.6151, 0.375, 0.2169], ["As", 0.885, 0.125, 0.2169], ["As", 0.6151, 0.875, 0.2169], ["As", 0.885, 0.625, 0.2169], ["Ga", 0.0, 0.25, 0.1735], ["In", 0.25, 0.0, 0.1735], ["Ga", 0.0, 0.75, 0.1735], ["In", 0.25, 0.5, 0.1735], ["Ga", 0.5, 0.25, 0.1735], ["In", 0.75, 0.0, 0.1735], ["Ga", 0.5, 0.75, 0.1735], ["In", 0.75, 0.5, 0.1735], ["As", 0.1151, 0.125, 0.1301], ["As", 0.385, 0.375, 0.1301], ["As", 0.1151, 0.625, 0.1301], ["As", 0.385, 0.875, 0.1301], ["As", 0.6151, 0.125, 0.1301], ["As", 0.885, 0.375, 0.1301], ["As", 0.6151, 0.625, 0.1301], ["As", 0.885, 0.875, 0.1301], ["Ga", 0.9981, 0.0057, 0.0865], ["In", 0.2482, 0.2527, 0.0876], ["Ga", 0.9916, 0.5113, 0.0882], ["In", 0.2557, 0.7506, 0.0853], ["Ga", 0.4944, 0.0021, 0.0864], ["In", 0.7532, 0.2508, 0.0876], ["Ga", 0.5018, 0.5041, 0.085], ["In", 0.744, 0.7539, 0.0853], ["As", 0.1376, 0.4138, 0.0503], ["As", 0.3757, 0.1253, 0.0433], ["As", 0.1277, 0.8945, 0.046], ["As", 0.4043, 0.6446, 0.0365], ["As", 0.6256, 0.3804, 0.044], ["As", 0.9025, 0.1485, 0.039], ["As", 0.6148, 0.8878, 0.0392], ["As", 0.8785, 0.6302, 0.0416], ["Ga", 0.0367, 0.3068, 0.0039], ["In", 0.2588, 0.0015, 0.9928], ["Ga", 0.0106, 0.7697, 0.0078], ["In", 0.2351, 0.562, 0.9983], ["Ga", 0.4967, 0.2558, 0.0071], ["In", 0.716, 0.0642, 0.0091], ["Ga", 0.491, 0.7948, 0.9882], ["In", 0.7817, 0.4716, 0.9958], ["O", 0.3174, 0.7393, 0.5693], ["Mg", 0.2678, 0.3482, 0.9442], ["O", 0.8975, 0.4815, 0.4769], ["O", 0.5558, 0.3893, 0.67], ["Mg", 0.1519, 0.8084, 0.5861], ["O", 0.5661, 0.5643, 0.4638], ["Mg", 0.411, 0.3432, 0.589], ["Mg", 0.5982, 0.0033, 0.6705], ["O", 0.5229, 0.6865, 0.613], ["Mg", 0.4219, 0.8984, 0.7083], ["O", 0.6694, 0.1278, 0.8843], ["O", 0.9205, 0.0121, 0.6842], ["Mg", 0.9903, 0.6995, 0.6451], ["O", 0.0898, 0.6548, 0.9838], ["Mg", 0.924, 0.7845, 0.9217], ["O", 0.7002, 0.122, 0.6967], ["Mg", 0.2951, 0.4302, 0.5117], ["Mg", 0.3027, 0.572, 0.7383], ["Mg", 0.6448, 0.2943, 0.8623], ["O", 0.0022, 0.8882, 0.7608], ["O", 0.5762, 0.8365, 0.6823], ["Mg", 0.2856, 0.9893, 0.6479], ["Mg", 0.8797, 0.7764, 0.7734], ["O", 0.3384, 0.3038, 0.6955], ["Mg", 0.9701, 0.3873, 0.6651], ["O", 0.2033, 0.0227, 0.9353], ["Mg", 0.9923, 0.0468, 0.781], ["Mg", 0.1895, 0.9001, 0.8666], ["O", 0.342, 0.7237, 0.4848], ["O", 0.2881, 0.3036, 0.8884], ["O", 0.8225, 0.3027, 0.6505], ["Mg", 0.6211, 0.7173, 0.5668], ["O", 0.7628, 0.2796, 0.8227], ["Mg", 0.9142, 0.8832, 0.8522], ["O", 0.1789, 0.0832, 0.8526], ["Mg", 0.853, 0.9093, 0.6413], ["Mg", 0.091, 0.3241, 0.7527], ["Mg", 0.6839, 0.734, 0.6491], ["Mg", 0.0428, 0.1295, 0.7024], ["O", 0.9078, 0.6269, 0.7492], ["O", 0.7423, 0.4054, 0.7444], ["Mg", 0.4261, 0.8426, 0.5981], ["O", 0.2688, 0.9216, 0.7314], ["O", 0.0819, 0.3544, 0.6202], ["O", 0.6582, 0.6537, 0.8792], ["O", 0.8644, 0.1928, 0.493], ["Mg", 0.8254, 0.6208, 0.6997], ["O", 0.9477, 0.1081, 0.9187], ["Mg", 0.7892, 0.0102, 0.7289], ["O", 0.7741, 0.3818, 0.5749], ["Mg", 0.2813, 0.7054, 0.8266], ["O", 0.692, 0.4816, 0.9453], ["O", 0.1191, 0.1422, 0.7583], ["O", 0.5992, 0.1597, 0.9781], ["Mg", 0.9754, 0.6087, 0.8556], ["O", 0.5376, 0.3183, 0.9029], ["Mg", 0.228, 0.1658, 0.8046], ["Mg", 0.4677, 0.709, 0.6658], ["Mg", 0.4998, 0.238, 0.694], ["O", 0.9079, 0.0436, 0.8355], ["O", 0.648, 0.094, 0.5462], ["O", 0.2322, 0.8603, 0.813], ["Mg", 0.7694, 0.5513, 0.901], ["Mg", 0.6059, 0.4787, 0.7165], ["Mg", 0.5428, 0.0916, 0.5888], ["O", 0.7006, 0.7547, 0.4794], ["Mg", 0.147, 0.5062, 0.7935], ["Mg", 0.984, 0.8643, 0.7043], ["Mg", 0.0275, 0.5388, 0.9481], ["Mg", 0.6568, 0.8115, 0.8969], ["O", 0.2077, 0.658, 0.7754], ["O", 0.3486, 0.6133, 0.6858], ["Mg", 0.025, 0.1252, 0.8666], ["Mg", 0.3922, 0.4525, 0.6722], ["Mg", 0.2286, 0.2614, 0.6493], ["O", 0.4505, 0.4924, 0.7483], ["O", 0.161, 0.4735, 0.7341], ["O", 0.9137, 0.8754, 0.455], ["O", 0.1923, 0.4993, 0.9417], ["Mg", 0.1411, 0.2776, 0.5649], ["Mg", 0.9136, 0.2937, 0.5939], ["O", 0.6733, 0.0499, 0.4607], ["Mg", 0.2312, 0.7181, 0.6646], ["Mg", 0.9949, 0.7537, 0.4906], ["O", 0.6724, 0.3373, 0.4992], ["O", 0.6643, 0.5792, 0.5379], ["Mg", 0.8587, 0.4896, 0.7759], ["O", 0.8152, 0.9259, 0.5338], ["O", 0.8036, 0.8844, 0.8976], ["O", 0.3668, 0.8772, 0.974], ["O", 0.19, 0.1127, 0.6745], ["Mg", 0.3951, 0.8674, 0.5154], ["O", 0.1812, 0.5258, 0.5422], ["Mg", 0.2724, 0.0914, 0.7261], ["O", 0.7664, 0.7078, 0.5983], ["Mg", 0.5657, 0.4701, 0.5115], ["O", 0.8355, 0.5109, 0.8427], ["Mg", 0.0248, 0.5097, 0.5201], ["O", 0.0459, 0.0479, 0.4741], ["Mg", 0.2658, 0.5948, 0.8985], ["O", 0.0181, 0.2953, 0.8724], ["Mg", 0.9048, 0.3568, 0.8362], ["O", 0.0394, 0.8726, 0.8892], ["O", 0.3299, 0.4676, 0.6185], ["O", 0.6352, 0.6642, 0.7859], ["Mg", 0.5534, 0.0321, 0.8569], ["Mg", 0.6386, 0.9415, 0.5128], ["O", 0.3739, 0.4104, 0.4596], ["Mg", 0.4, 0.5905, 0.5846], ["O", 0.8858, 0.737, 0.8289], ["Mg", 0.4023, 0.8844, 0.9157], ["Mg", 0.8077, 0.05, 0.8963], ["O", 0.4603, 0.0652, 0.6995], ["O", 0.9715, 0.8599, 0.6049], ["Mg", 0.6415, 0.3317, 0.7842], ["O", 0.284, 0.235, 0.5926], ["Mg", 0.5265, 0.4388, 0.9418], ["O", 0.1344, 0.6663, 0.619], ["O", 0.7138, 0.9978, 0.6265], ["Mg", 0.9934, 0.2657, 0.9286], ["O", 0.303, 0.7668, 0.8863], ["Mg", 0.8692, 0.0189, 0.4894], ["Mg", 0.6569, 0.2595, 0.5493], ["O", 0.5604, 0.8685, 0.8549], ["O", 0.5055, 0.8948, 0.4722], ["O", 0.1408, 0.5461, 0.8534], ["Mg", 0.7727, 0.1197, 0.8096], ["Mg", 0.8433, 0.3521, 0.5124], ["O", 0.1918, 0.2943, 0.4988], ["Mg", 0.0382, 0.2016, 0.5024], ["Mg", 0.2829, 0.1302, 0.896], ["O", 0.0991, 0.1163, 0.5498], ["Mg", 0.2262, 0.6843, 0.5252], ["O", 0.7455, 0.8681, 0.7574], ["O", 0.0906, 0.6268, 0.4648], ["O", 0.434, 0.0542, 0.8988], ["O", 0.9521, 0.5501, 0.6712], ["Mg", 0.3495, 0.9333, 0.7835], ["O", 0.9919, 0.3468, 0.5415], ["O", 0.5369, 0.8495, 0.5496], ["O", 0.4137, 0.3455, 0.9744], ["Mg", 0.0412, 0.9773, 0.9367], ["O", 0.1857, 0.9617, 0.6039], ["O", 0.8995, 0.1236, 0.6011], ["Mg", 0.7378, 0.649, 0.8298], ["Mg", 0.1696, 0.5078, 0.6037], ["Mg", 0.7798, 0.0379, 0.5736], ["O", 0.5492, 0.3987, 0.8258], ["O", 0.6199, 0.0535, 0.8031], ["O", 0.1076, 0.8134, 0.5271], ["Mg", 0.2825, 0.0721, 0.573], ["O", 0.417, 0.0136, 0.6092], ["Mg", 0.4295, 0.4082, 0.8689], ["O", 0.9847, 0.2839, 0.7088], ["O", 0.5301, 0.2593, 0.7504], ["Mg", 0.8763, 0.7919, 0.563], ["Mg", 0.5464, 0.1653, 0.923], ["Mg", 0.7909, 0.5552, 0.5723], ["Mg", 0.4866, 0.6628, 0.8833], ["O", 0.924, 0.6189, 0.9124], ["Mg", 0.3803, 0.3381, 0.7582], ["Mg", 0.6262, 0.76, 0.7355], ["O", 0.4313, 0.4564, 0.5454], ["O", 0.8539, 0.7757, 0.6749], ["O", 0.5353, 0.784, 0.9361], ["Mg", 0.0524, 0.5921, 0.7192], ["O", 0.958, 0.8641, 0.9696], ["O", 0.9075, 0.6476, 0.5312], ["O", 0.4929, 0.8733, 0.7604], ["Mg", 0.1648, 0.3687, 0.8563], ["Mg", 0.1471, 0.9807, 0.5148], ["Mg", 0.0368, 0.0268, 0.5945], ["O", 0.6594, 0.6275, 0.695], ["O", 0.3518, 0.8332, 0.6566], ["O", 0.3581, 0.101, 0.7788], ["O", 0.8584, 0.1281, 0.7597], ["Mg", 0.5321, 0.7259, 0.4712], ["Mg", 0.5128, 0.5507, 0.7996], ["Mg", 0.6706, 0.3503, 0.6292], ["O", 0.3049, 0.9961, 0.5236], ["O", 0.1278, 0.2599, 0.9634], ["Mg", 0.1617, 0.8177, 0.7597], ["Mg", 0.7663, 0.6072, 0.4929], ["Mg", 0.6145, 0.8794, 0.7995], ["O", 0.4195, 0.5315, 0.912], ["O", 0.9381, 0.3938, 0.9689], ["O", 0.233, 0.3379, 0.7993], ["Mg", 0.8107, 0.1318, 0.6515], ["O", 0.9985, 0.4123, 0.7923], ["Mg", 0.5164, 0.0959, 0.7595], ["O", 0.0945, 0.7441, 0.6969], ["O", 0.559, 0.2603, 0.5964], ["O", 0.3991, 0.5944, 0.8374], ["Mg", 0.8172, 0.2602, 0.7219]]}, "structure_after_r2scan": {"lattice_angstrom": [[11.782, 0.0, 0.0], [0.0, 11.782, 0.0], [0.0, 0.0, 33.953]], "sites_fractional": [["Ga", 0.997, 0.9758, 0.4259], ["In", 0.2584, 0.2643, 0.4424], ["Ga", 0.9862, 0.5122, 0.4342], ["In", 0.2306, 0.7036, 0.4349], ["Ga", 0.5359, 0.9877, 0.433], ["In", 0.7149, 0.2103, 0.4513], ["Ga", 0.4741, 0.4754, 0.4286], ["In", 0.7631, 0.7857, 0.4262], ["As", 0.1048, 0.3684, 0.3956], ["As", 0.3899, 0.1229, 0.3993], ["As", 0.1272, 0.858, 0.3898], ["As", 0.3784, 0.6156, 0.3863], ["As", 0.6145, 0.351, 0.3952], ["As", 0.8791, 0.1275, 0.394], ["As", 0.6153, 0.8742, 0.3804], ["As", 0.8767, 0.6273, 0.3882], ["Ga", 0.9947, 0.2456, 0.3487], ["In", 0.2566, 0.0032, 0.35], ["Ga", 0.9993, 0.7472, 0.346], ["In", 0.2374, 0.4878, 0.3472], ["Ga", 0.4972, 0.2439, 0.3489], ["In", 0.7578, 0.0092, 0.3454], ["Ga", 0.4934, 0.7433, 0.3445], ["In", 0.7401, 0.4882, 0.3494], ["As", 0.1151, 0.125, 0.3036], ["As", 0.385, 0.375, 0.3036], ["As", 0.1151, 0.625, 0.3036], ["As", 0.385, 0.875, 0.3036], ["As", 0.6151, 0.125, 0.3036], ["As", 0.885, 0.375, 0.3036], ["As", 0.6151, 0.625, 0.3036], ["As", 0.885, 0.875, 0.3036], ["Ga", 0.0, 0.0, 0.2602], ["In", 0.25, 0.25, 0.2602], ["Ga", 0.0, 0.5, 0.2602], ["In", 0.25, 0.75, 0.2602], ["Ga", 0.5, 0.0, 0.2602], ["In", 0.75, 0.25, 0.2602], ["Ga", 0.5, 0.5, 0.2602], ["In", 0.75, 0.75, 0.2602], ["As", 0.1151, 0.375, 0.2169], ["As", 0.385, 0.125, 0.2169], ["As", 0.1151, 0.875, 0.2169], ["As", 0.385, 0.625, 0.2169], ["As", 0.6151, 0.375, 0.2169], ["As", 0.885, 0.125, 0.2169], ["As", 0.6151, 0.875, 0.2169], ["As", 0.885, 0.625, 0.2169], ["Ga", 0.0, 0.25, 0.1735], ["In", 0.25, 0.0, 0.1735], ["Ga", 0.0, 0.75, 0.1735], ["In", 0.25, 0.5, 0.1735], ["Ga", 0.5, 0.25, 0.1735], ["In", 0.75, 0.0, 0.1735], ["Ga", 0.5, 0.75, 0.1735], ["In", 0.75, 0.5, 0.1735], ["As", 0.1151, 0.125, 0.1301], ["As", 0.385, 0.375, 0.1301], ["As", 0.1151, 0.625, 0.1301], ["As", 0.385, 0.875, 0.1301], ["As", 0.6151, 0.125, 0.1301], ["As", 0.885, 0.375, 0.1301], ["As", 0.6151, 0.625, 0.1301], ["As", 0.885, 0.875, 0.1301], ["Ga", 0.9984, 0.0039, 0.0866], ["In", 0.2489, 0.2515, 0.0875], ["Ga", 0.9926, 0.5086, 0.0879], ["In", 0.2565, 0.7489, 0.0852], ["Ga", 0.4959, 0.9986, 0.0861], ["In", 0.7539, 0.249, 0.0875], ["Ga", 0.5022, 0.5017, 0.085], ["In", 0.7451, 0.7518, 0.0851], ["As", 0.135, 0.4076, 0.0493], ["As", 0.371, 0.1159, 0.0442], ["As", 0.1221, 0.8866, 0.0462], ["As", 0.4004, 0.6373, 0.0366], ["As", 0.6198, 0.3728, 0.0442], ["As", 0.8996, 0.142, 0.039], ["As", 0.6119, 0.8803, 0.0387], ["As", 0.8739, 0.6208, 0.0416], ["Ga", 0.0301, 0.2964, 0.0046], ["In", 0.2513, 0.9926, 0.9934], ["Ga", 0.0054, 0.7583, 0.0086], ["In", 0.2318, 0.5527, 0.9972], ["Ga", 0.4913, 0.2442, 0.008], ["In", 0.7154, 0.055, 0.0084], ["Ga", 0.4845, 0.7851, 0.9879], ["In", 0.776, 0.46, 0.9959], ["O", 0.299, 0.7211, 0.5703], ["Mg", 0.2587, 0.3336, 0.945], ["O", 0.8884, 0.4675, 0.4756], ["O", 0.5393, 0.3722, 0.6699], ["Mg", 0.1349, 0.7911, 0.586], ["O", 0.5541, 0.5555, 0.4651], ["Mg", 0.3972, 0.327, 0.589], ["Mg", 0.5871, 0.9835, 0.6723], ["O", 0.5071, 0.6708, 0.6122], ["Mg", 0.4077, 0.8775, 0.7082], ["O", 0.6577, 0.1091, 0.8844], ["O", 0.9071, 0.991, 0.6842], ["Mg", 0.9735, 0.6786, 0.6453], ["O", 0.086, 0.6453, 0.984], ["Mg", 0.9128, 0.7699, 0.9234], ["O", 0.6903, 0.101, 0.6974], ["Mg", 0.2831, 0.4178, 0.511], ["Mg", 0.2849, 0.554, 0.7377], ["Mg", 0.6318, 0.2754, 0.8626], ["O", 0.9859, 0.8671, 0.761], ["O", 0.5622, 0.8171, 0.6829], ["Mg", 0.2736, 0.9715, 0.6462], ["Mg", 0.8647, 0.7549, 0.774], ["O", 0.3207, 0.288, 0.6942], ["Mg", 0.953, 0.366, 0.665], ["O", 0.1937, 0.0086, 0.9363], ["Mg", 0.9777, 0.025, 0.7816], ["Mg", 0.1761, 0.8816, 0.8665], ["O", 0.3293, 0.7151, 0.4849], ["O", 0.2759, 0.2862, 0.8892], ["O", 0.8074, 0.2843, 0.6486], ["Mg", 0.6078, 0.6967, 0.5671], ["O", 0.7486, 0.2616, 0.8226], ["Mg", 0.9, 0.8629, 0.8531], ["O", 0.1655, 0.0648, 0.8533], ["Mg", 0.8393, 0.8912, 0.6409], ["Mg", 0.0727, 0.304, 0.7526], ["Mg", 0.6706, 0.7167, 0.6497], ["Mg", 0.0285, 0.1075, 0.7022], ["O", 0.8918, 0.607, 0.7491], ["O", 0.7258, 0.3819, 0.7441], ["Mg", 0.4102, 0.8223, 0.5969], ["O", 0.2545, 0.8982, 0.7316], ["O", 0.0672, 0.3361, 0.6201], ["O", 0.6446, 0.6361, 0.8794], ["O", 0.8519, 0.1811, 0.4926], ["Mg", 0.8087, 0.6006, 0.6999], ["O", 0.9357, 0.0924, 0.9199], ["Mg", 0.7766, 0.988, 0.7295], ["O", 0.762, 0.3646, 0.5728], ["Mg", 0.2712, 0.688, 0.8264], ["O", 0.6822, 0.4685, 0.9465], ["O", 0.1037, 0.1193, 0.7582], ["O", 0.5924, 0.1475, 0.9789], ["Mg", 0.9613, 0.5889, 0.8567], ["O", 0.5284, 0.3004, 0.9044], ["Mg", 0.2126, 0.1442, 0.8043], ["Mg", 0.4529, 0.6908, 0.6653], ["Mg", 0.4794, 0.2224, 0.6933], ["O", 0.8931, 0.0244, 0.8369], ["O", 0.6337, 0.0761, 0.5462], ["O", 0.2179, 0.8412, 0.8132], ["Mg", 0.7584, 0.5366, 0.9018], ["Mg", 0.5886, 0.4601, 0.7175], ["Mg", 0.534, 0.0752, 0.591], ["O", 0.6935, 0.7425, 0.4789], ["Mg", 0.1288, 0.4869, 0.7936], ["Mg", 0.9685, 0.8424, 0.7045], ["Mg", 0.0198, 0.5272, 0.9493], ["Mg", 0.645, 0.795, 0.8958], ["O", 0.1946, 0.6378, 0.7765], ["O", 0.3326, 0.5959, 0.6855], ["Mg", 0.0115, 0.1065, 0.8673], ["Mg", 0.3756, 0.436, 0.6715], ["Mg", 0.2127, 0.2422, 0.6494], ["O", 0.4304, 0.4741, 0.7489], ["O", 0.1439, 0.4539, 0.7341], ["O", 0.9031, 0.8666, 0.4537], ["O", 0.1831, 0.4847, 0.9422], ["Mg", 0.128, 0.2619, 0.5656], ["Mg", 0.8994, 0.2762, 0.5933], ["O", 0.6672, 0.0391, 0.4599], ["Mg", 0.2155, 0.7015, 0.6644], ["Mg", 0.9827, 0.7421, 0.4895], ["O", 0.6586, 0.3221, 0.4984], ["O", 0.6545, 0.5631, 0.537], ["Mg", 0.8371, 0.471, 0.7759], ["O", 0.8024, 0.9108, 0.5332], ["O", 0.7916, 0.8667, 0.8992], ["O", 0.3623, 0.8707, 0.9752], ["O", 0.1763, 0.0917, 0.6743], ["Mg", 0.3811, 0.8615, 0.5122], ["O", 0.1689, 0.5121, 0.5414], ["Mg", 0.2536, 0.066, 0.7264], ["O", 0.7529, 0.6904, 0.5983], ["Mg", 0.5539, 0.4549, 0.5113], ["O", 0.8217, 0.4916, 0.8452], ["Mg", 0.0131, 0.4942, 0.5199], ["O", 0.0336, 0.038, 0.4739], ["Mg", 0.2551, 0.5744, 0.8971], ["O", 0.005, 0.2761, 0.8726], ["Mg", 0.8905, 0.3388, 0.8366], ["O", 0.0268, 0.8577, 0.8899], ["O", 0.3152, 0.452, 0.6177], ["O", 0.6291, 0.6201, 0.7832], ["Mg", 0.5405, 0.0166, 0.8569], ["Mg", 0.6276, 0.9264, 0.5121], ["O", 0.3614, 0.4037, 0.4582], ["Mg", 0.3833, 0.5745, 0.584], ["O", 0.8712, 0.7171, 0.8296], ["Mg", 0.3873, 0.8691, 0.9167], ["Mg", 0.797, 0.0318, 0.8966], ["O", 0.447, 0.0461, 0.6995], ["O", 0.9572, 0.8437, 0.6042], ["Mg", 0.6242, 0.3101, 0.7841], ["O", 0.2712, 0.2178, 0.5928], ["Mg", 0.5181, 0.4218, 0.9428], ["O", 0.1166, 0.6483, 0.619], ["O", 0.6969, 0.9808, 0.6261], ["Mg", 0.9833, 0.2501, 0.9294], ["O", 0.2908, 0.7503, 0.8869], ["Mg", 0.8553, 0.0075, 0.489], ["Mg", 0.6431, 0.2427, 0.5486], ["O", 0.5546, 0.8546, 0.853], ["O", 0.496, 0.8861, 0.4704], ["O", 0.1253, 0.5235, 0.854], ["Mg", 0.7595, 0.1021, 0.8102], ["Mg", 0.8304, 0.3391, 0.5129], ["O", 0.1808, 0.2827, 0.4975], ["Mg", 0.0259, 0.1903, 0.5024], ["Mg", 0.2707, 0.1135, 0.8961], ["O", 0.0846, 0.1029, 0.5498], ["Mg", 0.213, 0.6722, 0.5246], ["O", 0.7291, 0.8462, 0.7584], ["O", 0.081, 0.6176, 0.4634], ["O", 0.4222, 0.037, 0.8991], ["O", 0.9338, 0.5293, 0.6708], ["Mg", 0.3359, 0.9107, 0.7832], ["O", 0.9808, 0.3323, 0.5411], ["O", 0.5221, 0.8194, 0.5438], ["O", 0.4044, 0.3308, 0.9756], ["Mg", 0.0319, 0.9627, 0.9376], ["O", 0.1728, 0.9451, 0.6023], ["O", 0.8855, 0.1054, 0.601], ["Mg", 0.7224, 0.6277, 0.8298], ["Mg", 0.155, 0.4913, 0.6035], ["Mg", 0.7664, 0.021, 0.5735], ["O", 0.5325, 0.3748, 0.8265], ["O", 0.6034, 0.0428, 0.802], ["O", 0.0944, 0.8011, 0.5261], ["Mg", 0.2708, 0.0568, 0.5718], ["O", 0.4045, 0.9929, 0.6062], ["Mg", 0.418, 0.3871, 0.8706], ["O", 0.9682, 0.2607, 0.7083], ["O", 0.5097, 0.2449, 0.7495], ["Mg", 0.8623, 0.7756, 0.5625], ["Mg", 0.5363, 0.147, 0.9239], ["Mg", 0.7799, 0.5384, 0.5719], ["Mg", 0.4748, 0.6429, 0.8853], ["O", 0.9128, 0.6045, 0.9141], ["Mg", 0.3587, 0.3216, 0.757], ["Mg", 0.6094, 0.7333, 0.7371], ["O", 0.4189, 0.4401, 0.545], ["O", 0.8383, 0.7566, 0.6747], ["O", 0.5228, 0.7694, 0.9354], ["Mg", 0.0341, 0.5702, 0.7186], ["O", 0.9491, 0.8516, 0.9709], ["O", 0.8962, 0.6318, 0.5306], ["O", 0.4774, 0.8434, 0.7609], ["Mg", 0.1521, 0.3478, 0.8563], ["Mg", 0.1323, 0.9685, 0.5146], ["Mg", 0.0236, 0.0107, 0.5942], ["O", 0.6434, 0.6067, 0.6941], ["O", 0.3374, 0.8157, 0.656], ["O", 0.3419, 0.0782, 0.7785], ["O", 0.8446, 0.1053, 0.7607], ["Mg", 0.5239, 0.7165, 0.4769], ["Mg", 0.4956, 0.526, 0.8003], ["Mg", 0.6556, 0.3328, 0.6298], ["O", 0.2905, 0.9882, 0.5209], ["O", 0.1184, 0.2457, 0.964], ["Mg", 0.1462, 0.7958, 0.76], ["Mg", 0.755, 0.593, 0.492], ["Mg", 0.601, 0.8728, 0.7979], ["O", 0.4079, 0.5122, 0.9136], ["O", 0.9305, 0.3818, 0.9697], ["O", 0.2145, 0.3159, 0.799], ["Mg", 0.7976, 0.1146, 0.6517], ["O", 0.9791, 0.3934, 0.7915], ["Mg", 0.4982, 0.0842, 0.7591], ["O", 0.0786, 0.7224, 0.6972], ["O", 0.5459, 0.2441, 0.5962], ["O", 0.3862, 0.576, 0.8393], ["Mg", 0.8022, 0.2371, 0.7237]]}, "definitions": "The barrier for holes is the channel's valence edge less the insulator's, and that for electrons is the insulator's conduction edge less the channel's. By our own rule, the glass's valence edge passes over one filled level for every 20 anions, which in oxides usually puts it 0.2 to 0.7 eV under the highest, and with nitrogen can put it further. Its conduction edge passes over up to as many empty levels that are spread over fewer than ten atoms.", "run_times": ["r²SCAN and HSE06 on the channel's crystal in our DFT code (8 atoms): 279 s on 16 vCPUs (AMD EPYC).", "melt, quench and vibrations of the glass with PET-MAD, 6 runs (132 atoms): 2,167 to 2,276 s each on 4 vCPUs (AMD EPYC).", "r²SCAN relaxation of the glass in our DFT code, 6 runs (132 atoms): 111 to 925 s each on 16 vCPUs (AMD EPYC, Intel Xeon).", "levels of the glass in our DFT code, once with HSE06 and twice with dielectric-dependent PBE0, 6 runs (132 atoms): 323 to 548 s each on 16 vCPUs (AMD EPYC).", "melt and quench of the insulator on the channel with PET-MAD, 10 runs (282 atoms): 1,409 to 3,086 s each on 16 vCPUs (AMD EPYC).", "r²SCAN relaxation of the stack in our DFT code, 10 runs (282 atoms): 256 to 547 s each on 16 vCPUs (AMD EPYC, Intel Xeon)."]}